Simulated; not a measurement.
{"formula": "K3BiTa2O9", "space_group": "P-3m1", "property": "orbital make-up of the electronic states", "method": {"name": "r²SCAN, with Löwdin's projections of the states", "program": "our DFT code", "known_error": "In our tests on 61 crystals, our DFT code and VASP agreed within 0.05 eV on a centre and 1 point on a share nine times in ten, but another choice of orbitals often changes a share by 10 to 60% of itself, and typically moves a centre by 0.1 eV, or by 0.3 for an early metal's d and 0.7 for a metal's p."}, "notes": ["Our DFT code projects the states on free atoms' orbitals, made orthogonal by Löwdin's method, and our own script averages over energy, so counts and shares are approximate.", "A shell's centre is the mean energy of the middle 80% of its filled states, over all its element's atoms, and its marks are the means around their 10% and 90% points. Its count includes its share of the bonds, so a formally empty shell has one too.", "What a shell has below the lowest energy that is counted, as in the 2s bands of N, O and F, is left out, so its count can be short.", "Energies are from the valence-band top, and states are counted down to −12 eV, or −17 for K 3p and Bi 6s. A shell may have gaps between its marks, so its centre is a mean and needn't be a level. Weight in a distant band can pull a mark far out, and the centre too.", "The shares of the highest filled and the lowest empty state are means over any states that are degenerate with them. Those within 0.3 eV can differ, since a flatter band nearby can outweigh that state.", "The rest of the states lies in shells that aren't named, such as most elements' outer s, or in no orbital, as between the atoms. Most metals' empty p shells aren't projected on, so their neighbours' counts and shares take in part of that weight.", "These states are calculated without spin–orbit coupling, which would split Bi 6p and Ta 5d.", "The remaining notes are on the crystal's structure and ground state.", "The gap in r²SCAN is typically 20 to 30% too narrow, by our tests."], "structure": {"cell": {"a": 5.716, "c": 7.007}, "sites": [["K", "1a", 0, 0, 0], ["K", "2d", "1/3", "2/3", 0.3346], ["Bi", "1b", 0, 0, 0.5], ["Ta", "2d", "1/3", "2/3", 0.8386], ["O", "3e", 0.5, 0, 0], ["O", "6i", 0.171, 0.829, 0.674]], "relaxed_in": "r²SCAN", "starting_structure": "a calculated one from the Alexandria database"}, "values": {"filled_shells": {"K 3p": {"electrons_per_atom": 6.0, "centre_eV": -11.15, "lower_mark_eV": -11.3, "upper_mark_eV": -11.0}, "Bi 6s": {"electrons_per_atom": 0.9, "centre_eV": -9.26, "lower_mark_eV": -9.3, "upper_mark_eV": -8.3}, "Bi 6p": {"electrons_per_atom": 1.1, "centre_eV": -4.69, "lower_mark_eV": -5.5, "upper_mark_eV": -2.3}, "Ta 5d": {"electrons_per_atom": 2.4, "centre_eV": -3.55, "lower_mark_eV": -5.6, "upper_mark_eV": -2.3}, "O 2p": {"electrons_per_atom": 5.0, "centre_eV": -2.11, "lower_mark_eV": -4.8, "upper_mark_eV": -0.5}}, "shares_within_0.3_eV_of_the_valence_band_top_percent": {"O 2p": 99, "the rest": 1}, "shares_within_0.3_eV_of_the_conduction_band_bottom_percent": {"O 2p": 41, "Bi 6s": 32, "Ta 5d": 14, "the rest": 13}, "shares_of_the_highest_filled_state_percent": {"O 2p": 100}, "shares_of_the_lowest_empty_state_percent": {"O 2p": 35, "Bi 6s": 32, "Ta 5d": 19, "the rest": 14}}, "ground_state": {"method": "r²SCAN", "program": "our DFT code", "energy_above_hull_meV_per_atom": 22, "magnetic_order": "none"}, "notes_on_the_results": {"notes": ["The highest energy at which K 3p holds most of the states is −10.99 eV, and the next band begins 1.55 eV above that."]}, "run_times": {"this_property": ["Our DFT code, r²SCAN single point with density of states (15 atoms, 100 k-points, 968-point k-mesh for the density of states): 22 s on 16 vCPUs (Intel Xeon)."]}}